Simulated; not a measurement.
{"formula": "H3PO4", "space_group": "P2_1/c", "property": "relaxed structure and ground state", "method": {"name": "r²SCAN+D4", "program": "dft", "in_general": "The crystal is relaxed with density functional theory in a plane-wave PAW code, using r²SCAN+D4, with spin. That is r²SCAN, a meta-GGA functional, with the D4 correction for dispersion forces. DFT starts from a learned potential's guess (PET-MAD or PET-OMat) where that lies near the starting structure, and from the starting structure too where the guess goes far. A few collinear magnetic orders are tried wherever a moment survives, and the relaxation keeps the starting symmetry unless such an order lowers it. All this is at 0 K, for perfectly ordered crystals, without zero-point energy, spin–orbit coupling or a Hubbard U. D4 adds an attraction between pairs of atoms, whose strength goes by their elements, their numbers of neighbours and their estimated charges, and a term for triples. For many elements the pairs' strength can change abruptly with the number of neighbours, which put steps of up to 40 meV per atom in the energies of their measured crystals as we scaled the cells. Such steps turned up with Be, Na, Mg, K, Ca, Cr, Mn, Fe, Co, Ni, Rb, Sr, Tc, Ru, Pd, In, Sn, Cs, Ba, Eu, Re, Os, Tl and Pb, though seldom with some of them. Smaller ones, of up to about 7 meV per atom, also turned up with some of the other elements, most often Mo and W."}, "values": {"volume_Å3_per_atom": 9.61, "density_g_per_cm3": 2.12, "formation_energy_eV_per_atom": -1.631, "band_gap_eV": 6.75, "least_direct_gap_eV": 6.75, "magnetic_order": "none"}, "structure": {"cell": {"a": 5.673, "b": 4.761, "c": 11.424, "beta": 94.95}, "sites": [["H", "4e", 0.0258, 0.1421, 0.3233], ["H", "4e", 0.2246, 0.0633, 0.9579], ["H", "4e", 0.3596, 0.0151, 0.6721], ["P", "4e", 0.2924, 0.6865, 0.8616], ["O", "4e", 0.1801, 0.1093, 0.3737], ["O", "4e", 0.2128, 0.6798, 0.2457], ["O", "4e", 0.2228, 0.6406, 0.4691], ["O", "4e", 0.4361, 0.1509, 0.619]], "relaxed_in": "r²SCAN+D4", "starting_structure": "a calculated one from the Materials Project", "before_relaxation": {"space_group": "P2_1/c", "cell": {"a": 5.748, "b": 4.732, "c": 11.495, "beta": 95.8}, "sites": [["H", "4e", 0.0158, 0.1349, 0.3232], ["H", "4e", 0.2243, 0.0757, 0.9522], ["H", "4e", 0.3652, 0.0075, 0.6711], ["P", "4e", 0.2914, 0.6886, 0.8609], ["O", "4e", 0.1715, 0.1027, 0.3732], ["O", "4e", 0.2171, 0.6781, 0.2443], ["O", "4e", 0.2274, 0.6299, 0.4655], ["O", "4e", 0.4427, 0.1413, 0.618]]}}, "notes_on_the_results": {"notes": ["Relaxed H₃PO₄: space group P2_1/c, 32 atoms in the primitive cell, 9.61 Å³ per atom, 2.12 g/cm³", "Neighbours: H1 and H3 have 1 O at 1.01 to 1.02 Å, and face 1 O at 1.52 to 1.54 Å (O–H···O 173 to 176°). H2 has 1 O at 0.98 Å, and faces 1 O at 1.84 Å (O–H···O 155°). P has 4 O (1 at 1.50, 1 at 1.55 and 2 at 1.56 Å). O1, O3 and O4 have 1 H at 0.98 to 1.02 Å and 1 P at 1.55 to 1.56 Å. O2 has 1 P at 1.50 Å.", "The strongest bonds, judged by their lengths, form separate H₃PO₄ groups, and the shortest contact between those is H–O at 1.52 Å. Between atoms other than H it is O–O at 2.53 Å.", "Formation energy: −1.631 eV per atom, from H₂ molecules, black P (space group Cmce; measured enthalpies usually start from red P or else from white P, which lies higher) and O₂ molecules.", "Magnetism: no moments survive from a start with parallel spins.", "Band gap (r²SCAN+D4): 6.75 eV, direct, at Γ."]}, "run_times": {"this_calculation": ["The learned potential PET-MAD, first guess at the structure, which DFT may not use (32 atoms): 15 s on 4 vCPUs (Intel Xeon).", "r²SCAN+D4 single point (32 atoms, 32 k-points, spin-polarised): 5 s on 16 vCPUs (AMD EPYC).", "r²SCAN+D4 relaxation, 2 runs (32 atoms): 9 s (128 k-points, 2 steps) and 10 s (32 k-points, 13 steps) on 16 vCPUs (AMD EPYC).", "r²SCAN+D4 single point with band energies (32 atoms, 32 k-points, bands at 92 k-points): 9 s on 16 vCPUs (AMD EPYC).", "r²SCAN+D4 single point with band energies (32 atoms, 32 k-points, bands at 5 k-points): 18 s on 4 vCPUs (Intel Xeon).", "Together these used 11 vCPU-minutes."]}}